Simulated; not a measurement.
{"formula": "NaSrAlF6", "space_group": "Pna2_1", "property": "spin–orbit splittings at the band edges", "method": {"name": "r²SCAN with spin–orbit coupling", "program": "dft", "known_error": "In our tests on 11 semiconductors with no atom heavier than tellurium, r²SCAN's split-off energies were typically 5% under the measured ones (in Carrier and Wei, arXiv:cond-mat/0403409), while its gaps are usually too narrow, and its spin splittings have had only one test against measurement (Sakano et al., arXiv:1205.3005)."}, "notes": ["The bands, and so the gap, were made self-consistent with spin–orbit coupling, with no atom moved.", "The remaining notes are on the crystal's structure and ground state.", "The gap of a halide in r²SCAN is typically 25 to 35% too narrow, by our tests."], "structure": {"cell": {"a": 18.163, "b": 5.28, "c": 9.414}, "sites": [["Na", "4a", 0.0672, 0.2334, 0], ["Na", "4a", 0.1864, 0.742, 0.096], ["Sr", "4a", 0.1135, 0.7422, 0.7303], ["Sr", "4a", 0.1352, 0.2408, 0.3669], ["Al", "4a", 0.0057, 0.7326, 0.1246], ["Al", "4a", 0.246, 0.2467, 0.9704], ["F", "4a", 0.0353, 0.0106, 0.5244], ["F", "4a", 0.037, 0.4542, 0.2185], ["F", "4a", 0.0602, 0.4773, 0.539], ["F", "4a", 0.0585, 0.1999, 0.7639], ["F", "4a", 0.0693, 0.6662, 0.9788], ["F", "4a", 0.0749, 0.9401, 0.1937], ["F", "4a", 0.1793, 0.0312, 0.9006], ["F", "4a", 0.1824, 0.3026, 0.1171], ["F", "4a", 0.189, 0.6898, 0.3311], ["F", "4a", 0.1901, 0.9651, 0.5562], ["F", "4a", 0.2107, 0.5191, 0.8774], ["F", "4a", 0.211, 0.4922, 0.5682]], "relaxed_in": "r²SCAN", "starting_structure": "a measured one from the Crystallography Open Database"}, "values": {"r²SCAN_gap_without_the_coupling_eV": 8.19, "r²SCAN_gap_with_the_coupling_eV": 8.19, "valence_top_at": "Γ", "conduction_bottom_at": "Γ", "valence_spin_splitting_meV": 0, "valence_spin_splitting_coefficient_α_eV_Å": "under 0.05", "conduction_spin_splitting_meV": 0, "conduction_spin_splitting_coefficient_α_eV_Å": "under 0.05"}, "ground_state": {"method": "r²SCAN", "program": "dft", "energy_above_hull_meV_per_atom": 0, "magnetic_order": "none"}, "notes_on_the_results": {"notes": ["Without the coupling, neither edge is a threefold level that lies clear of the other bands, so no split-off energy is given.", "Spins at the valence edge: the band's two branches lie within 1 meV of each other. Near Γ they have no splitting that is linear in k, or one with a coefficient under 0.05 eV Å. The fit gives about 0.007, which is too small to be resolved here.", "Spins at the conduction edge: the band's two branches lie within 1 meV of each other. Near Γ they have no splitting that is linear in k, or one with a coefficient under 0.05 eV Å."]}, "run_times": {"this_property": ["r²SCAN+SOC single point with band energies (72 atoms, 12 k-points, with a search for the band edges over many further k-points): 11 min on 16 vCPUs (AMD EPYC)."]}}